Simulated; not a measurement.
{"material": "amorphous SiO₂/largely crystalline HfO₂ with an oxide layer of 50% Mg and 50% U", "family": "dipole layers between amorphous silica and largely crystalline hafnia", "design": {"dopant": "U", "codopant": "Mg", "share": 50}, "added_cations_1e14_per_cm2": {"Mg": 3.63, "U": 3.63}, "method": "Learned potentials made this structure. NEP89 quenched the two films, and PET-MAD relaxed them, and then, with every mass set to 25 u, melted the middle of the stack at 5000 K, held it at 3200 K for 4.5 ps, cooled it to 1400 K in 9 ps and then to 100 K, and relaxed it. r²SCAN at 500 eV (PAW, Γ point, dipole correction) then relaxed it for up to 12 steps, towards 0.12 eV/Å. Atoms tagged 0 stayed where the potentials put them, and those tagged 2 moved as one body. The undoped stacks' and crystalline oxides' values were calculated beforehand in the DFT code, with the same PAW files. A threshold shift is the vacuum step of a blank, which is the same stack with a layer of HfO₂, less this stack's.", "check_against_measurements": "This method missed its check: for six elements, differences between mean shifts were 0.32 V off, where 0.25 was allowed and predicting no change gives 0.44. That supports a large change's direction, and not its size. The other quantities are unchecked. No measured shift was compared for U.", "limits": "There is no silicon channel, gate metal or fixed charge, and the layer was put at the interface by hand. The potentials have no explicit long-range electrostatics. PET-MAD's energies favour large dipoles more than r²SCAN's do, so it probably exaggerates differences between layers. The slab's free faces can set its gap. The melt's height is fixed by an assumed volume for each oxide, which the added thickness mostly repeats.", "note": "This is one small glass. Its step scatters from glass to glass by 0.6 to 1.2 V, depending on the layer, so only the mean of many is a prediction. A state's shares are as the DFT code divides it among the atoms, and another division would give other shares.", "zero_of_the_shifts": "The blank only adds HfO₂ to HfO₂, which should shift nothing, yet its vacuum step lies 0.26 ± 0.05 V from that of the stack with no layer, for an unknown cause. So the zero of these shifts is unsure by about that much, and those from the blank were mostly more negative than the measured ones.", "threshold_shift_of_all_cells_V": {"mean": -0.366, "standard_error": 0.068, "cells": 126, "mean_from_the_stack_with_no_layer": -0.092}, "r2SCAN": {"vacuum_step_hafnia_less_silica_eV": -0.599, "slab_gap_eV": 1.163, "highest_filled_state_shares": {"O": 0.94, "Si": 0.04, "Hf": 0.0, "Mg": 0.01, "U": 0.01}, "lowest_empty_state_shares": {"O": 0.1, "Si": 0.0, "Hf": 0.0, "Mg": 0.0, "U": 0.9}, "threshold_shift_V": -1.041, "largest_force_left_eV_per_angstrom": 0.48, "dopants": {"Mg": {"effective_coordination_number": 4.1, "oxygen_bond_angstrom": 2.011, "share_of_its_oxygens_on_Si": 0.44, "share_of_its_oxygens_on_Hf": 0.5}, "U": {"effective_coordination_number": 4.52, "oxygen_bond_angstrom": 2.027, "share_of_its_oxygens_on_Si": 0.17, "share_of_its_oxygens_on_Hf": 0.5}}, "Si_O_Si_bridges": 44, "oxygens_on_one_Si": 8, "O_O_bonds": 0}, "HSE06_on_that_structure": {"vacuum_step_hafnia_less_silica_eV": -0.631, "slab_gap_eV": 2.635}, "structure_from_the_learned_potentials": {"cell_angstrom": [10.5, 10.5, 29.0], "elements": "O O Si O Si O Si O O O O Si O Si O O Si O O O O O O Si O O O O Si O O O Si Si Si O O Si O O Si O Si O O Si Si O O Si O Si Si O Si Si O O O O O O O O O O O Si O O Si Si O O Hf Hf O O O Hf Hf O O O O Hf Hf O Hf O Hf Hf O O O O O O O Hf Hf O O O O O O O O O Hf Hf O O O Hf Hf O O Hf O Hf O O O O Hf O Hf Hf O Hf Hf O O O O O Hf O Hf O O O Mg O Mg O O O O O O O O O O O O U O O O Mg U U Mg U", "tags": "000011001110110101010000001100001000010110110011101011110100011001001010111221221112122122212111212211112111122112121222212221112221122212121221111111111111111111111111", "positions_angstrom": [[2.664, 7.051, 7.309], [5.564, 3.476, 7.781], [6.219, 0.589, 6.811], [2.446, 10.055, 8.721], [5.339, 3.558, 11.567], [2.978, 6.596, 12.132], [6.163, 3.412, 6.28], [1.375, 8.033, 5.276], [7.189, 10.154, 10.132], [6.922, 6.903, 9.957], [1.96, 4.16, 12.25], [8.824, 4.387, 7.098], [6.618, 4.541, 11.154], [9.5, 1.976, 11.567], [7.292, 1.156, 7.923], [4.388, 9.009, 11.194], [5.41, 6.345, 5.787], [4.103, 7.075, 9.674], [6.736, 7.254, 5.477], [10.437, 7.189, 12.185], [0.376, 8.959, 7.528], [8.032, 5.595, 7.778], [9.531, 3.603, 8.338], [0.558, 3.048, 8.36], [3.46, 4.846, 8.359], [6.916, 9.828, 6.076], [5.776, 2.156, 12.055], [8.608, 1.827, 10.211], [0.179, 8.973, 5.93], [4.008, 6.889, 5.093], [3.392, 2.081, 8.381], [5.607, 4.732, 5.463], [3.081, 5.129, 12.979], [7.649, 8.38, 6.268], [3.836, 6.4, 8.236], [9.908, 4.815, 5.958], [5.872, 1.86, 5.814], [9.231, 6.989, 13.269], [5.21, 6.528, 7.385], [0.992, 8.395, 10.076], [0.885, 4.111, 11.086], [7.77, 8.082, 7.878], [6.774, 6.097, 11.437], [9.428, 6.988, 9.633], [9.162, 8.438, 5.63], [3.307, 0.58, 7.758], [8.088, 6.818, 8.819], [9.492, 6.117, 14.588], [9.972, 3.524, 11.697], [0.934, 4.253, 5.852], [4.497, 4.419, 12.642], [4.21, 3.451, 8.644], [8.245, 0.55, 9.256], [8.769, 8.524, 13.609], [0.787, 9.566, 8.948], [4.099, 7.454, 11.353], [0.987, 2.714, 5.23], [4.473, 3.457, 10.205], [1.383, 4.032, 7.382], [1.86, 5.415, 5.219], [4.829, 0.07, 7.507], [1.158, 3.055, 9.846], [0.853, 5.578, 10.371], [2.594, 0.757, 6.303], [7.766, 3.491, 6.299], [8.571, 0.048, 15.405], [0.278, 0.039, 5.423], [2.464, 6.873, 5.689], [5.505, 6.877, 11.997], [0.528, 1.597, 7.612], [0.226, 7.052, 10.603], [1.073, 1.298, 6.082], [2.182, 9.005, 18.211], [10.282, 1.843, 14.917], [8.69, 5.344, 19.669], [2.457, 8.741, 23.487], [0.986, 8.744, 22.093], [2.059, 1.696, 18.23], [8.957, 8.752, 21.886], [2.459, 1.739, 23.486], [8.66, 5.398, 16.299], [10.094, 0.035, 20.288], [7.639, 3.502, 19.799], [1.311, 10.492, 23.907], [7.507, 1.705, 17.75], [2.458, 5.237, 23.484], [10.374, 3.49, 22.371], [10.154, 8.864, 18.305], [7.711, 5.243, 23.471], [3.756, 6.99, 23.856], [5.121, 6.992, 22.381], [3.575, 1.771, 19.782], [3.755, 10.49, 23.862], [4.747, 8.802, 18.371], [4.462, 7.006, 16.707], [6.508, 10.111, 13.556], [8.958, 1.742, 21.889], [8.513, 1.344, 12.765], [0.99, 5.24, 22.088], [5.119, 10.491, 22.383], [3.421, 5.168, 19.78], [2.323, 3.466, 19.992], [4.87, 10.465, 20.238], [2.326, 6.981, 19.772], [3.703, 8.745, 21.901], [7.587, 0.08, 19.821], [10.074, 6.995, 20.234], [4.804, 3.473, 20.32], [7.807, 3.681, 15.609], [6.233, 8.743, 22.087], [5.122, 3.49, 22.38], [0.919, 3.352, 18.47], [10.153, 3.552, 20.05], [6.235, 1.74, 22.094], [1.832, 7.254, 16.475], [10.376, 6.992, 22.369], [3.436, 8.773, 19.872], [9.008, 6.995, 23.839], [6.565, 10.489, 23.905], [7.71, 8.743, 23.472], [8.961, 5.244, 21.886], [5.985, 6.932, 18.505], [1.311, 3.492, 23.907], [9.006, 10.494, 23.849], [3.707, 1.738, 21.9], [10.032, 1.535, 18.185], [0.916, 0.018, 18.751], [2.326, 0.033, 20.188], [7.713, 1.74, 23.477], [10.373, 10.494, 22.374], [3.755, 3.487, 23.856], [8.684, 8.684, 19.722], [8.66, 1.782, 19.763], [6.235, 5.243, 22.086], [6.566, 3.495, 23.902], [1.313, 6.989, 23.902], [4.836, 6.995, 20.224], [9.006, 3.493, 23.842], [0.936, 7.176, 18.26], [3.707, 5.238, 21.9], [6.049, 10.461, 18.409], [0.989, 1.743, 22.092], [6.567, 6.993, 23.9], [7.494, 6.903, 20.008], [5.987, 3.541, 18.658], [4.982, 1.73, 18.347], [6.734, 0.628, 11.923], [4.753, 5.138, 18.327], [0.818, 9.547, 14.327], [2.892, 10.284, 15.912], [9.776, 10.327, 9.211], [9.953, 3.782, 16.938], [0.211, 0.915, 11.862], [1.935, 5.062, 18.02], [4.817, 8.322, 14.577], [8.016, 6.349, 12.4], [5.739, 9.939, 16.39], [9.736, 6.048, 17.935], [2.866, 5.258, 14.523], [3.597, 8.67, 16.25], [7.333, 7.248, 15.847], [7.311, 5.355, 17.934], [7.248, 8.631, 18.27], [2.953, 5.615, 16.346], [9.951, 0.024, 13.704], [6.811, 8.861, 14.894], [5.81, 8.794, 9.89], [8.841, 2.045, 16.255]]}, "structure_after_r2SCAN": {"cell_angstrom": [10.5, 10.5, 29.0], "elements": "O O Si O Si O Si O O O O Si O Si O O Si O O O O O O Si O O O O Si O O O Si Si Si O O Si O O Si O Si O O Si Si O O Si O Si Si O Si Si O O O O O O O O O O O Si O O Si Si O O Hf Hf O O O Hf Hf O O O O Hf Hf O Hf O Hf Hf O O O O O O O Hf Hf O O O O O O O O O Hf Hf O O O Hf Hf O O Hf O Hf O O O O Hf O Hf Hf O Hf Hf O O O O O Hf O Hf O O O Mg O Mg O O O O O O O O O O O O U O O O Mg U U Mg U", "tags": "000011001110110101010000001100001000010110110011101011110100011001001010111221221112122122212111212211112111122112121222212221112221122212121221111111111111111111111111", "positions_angstrom": [[2.664, 7.051, 7.309], [5.564, 3.476, 7.781], [6.219, 0.589, 6.811], [2.446, 10.055, 8.721], [5.282, 3.666, 11.616], [2.865, 6.695, 12.177], [6.163, 3.412, 6.28], [1.375, 8.033, 5.276], [7.245, 10.212, 10.121], [6.898, 6.935, 9.938], [1.908, 4.228, 12.236], [8.824, 4.387, 7.098], [6.582, 4.644, 11.246], [9.47, 2.168, 11.553], [7.292, 1.156, 7.923], [4.12, 9.076, 11.11], [5.41, 6.345, 5.787], [3.98, 6.986, 9.71], [6.736, 7.254, 5.477], [10.403, 7.234, 12.104], [0.376, 8.959, 7.528], [8.032, 5.595, 7.778], [9.531, 3.603, 8.338], [0.558, 3.048, 8.36], [3.46, 4.846, 8.359], [6.916, 9.828, 6.076], [5.724, 2.3, 12.207], [8.488, 1.873, 10.264], [0.179, 8.973, 5.93], [4.008, 6.889, 5.093], [3.392, 2.081, 8.381], [5.607, 4.732, 5.463], [2.982, 5.228, 12.989], [7.649, 8.38, 6.268], [3.836, 6.4, 8.236], [9.908, 4.815, 5.958], [5.872, 1.86, 5.814], [9.199, 7.21, 13.185], [5.21, 6.528, 7.385], [0.966, 8.452, 10.053], [0.901, 4.209, 11.016], [7.77, 8.082, 7.878], [6.702, 6.215, 11.44], [9.415, 6.978, 9.604], [9.162, 8.438, 5.63], [3.307, 0.58, 7.758], [8.063, 6.826, 8.808], [9.465, 6.347, 14.491], [9.93, 3.718, 11.568], [0.934, 4.253, 5.852], [4.419, 4.591, 12.611], [4.21, 3.451, 8.644], [8.266, 0.588, 9.228], [8.863, 8.778, 13.548], [0.798, 9.611, 8.924], [3.927, 7.524, 11.295], [0.987, 2.714, 5.23], [4.511, 3.461, 10.207], [1.383, 4.032, 7.382], [1.86, 5.415, 5.219], [4.829, 0.07, 7.507], [1.168, 3.085, 9.841], [0.925, 5.659, 10.283], [2.594, 0.757, 6.303], [7.766, 3.491, 6.299], [8.241, 0.408, 15.085], [0.278, 0.039, 5.423], [2.464, 6.873, 5.689], [5.428, 7.074, 11.889], [0.528, 1.597, 7.612], [0.224, 7.096, 10.537], [1.073, 1.298, 6.082], [1.796, 9.473, 17.819], [10.295, 1.85, 14.974], [8.291, 5.828, 19.324], [2.079, 9.253, 23.09], [0.608, 9.256, 21.696], [1.698, 2.188, 17.854], [8.579, 9.264, 21.489], [2.081, 2.252, 23.089], [8.239, 5.817, 15.989], [9.725, 0.521, 19.876], [7.252, 3.964, 19.377], [0.933, 11.005, 23.51], [7.173, 2.068, 17.319], [2.08, 5.75, 23.087], [9.996, 4.003, 21.974], [9.793, 9.333, 17.885], [7.333, 5.755, 23.074], [3.378, 7.502, 23.46], [4.743, 7.504, 21.984], [3.216, 2.274, 19.389], [3.377, 11.003, 23.465], [4.365, 9.363, 17.94], [4.35, 7.567, 16.275], [6.616, 9.967, 12.821], [8.58, 2.254, 21.492], [8.522, 1.713, 12.833], [0.612, 5.752, 21.691], [4.741, 11.004, 21.986], [2.998, 5.654, 19.422], [1.931, 3.932, 19.642], [4.504, 10.98, 19.832], [1.95, 7.5, 19.412], [3.325, 9.258, 21.504], [7.206, 0.555, 19.444], [9.717, 7.5, 19.823], [4.422, 4.016, 19.902], [7.448, 4.026, 15.296], [5.855, 9.255, 21.69], [4.744, 4.003, 21.984], [0.549, 3.832, 18.118], [9.758, 4.032, 19.67], [5.857, 2.252, 21.697], [1.718, 7.659, 16.169], [9.998, 7.504, 21.972], [3.068, 9.286, 19.476], [8.63, 7.507, 23.442], [6.187, 11.002, 23.508], [7.332, 9.255, 23.076], [8.583, 5.756, 21.489], [5.628, 7.472, 18.107], [0.933, 4.004, 23.51], [8.628, 11.007, 23.452], [3.329, 2.251, 21.503], [9.65, 2.017, 17.799], [0.568, 0.498, 18.354], [1.958, 0.528, 19.795], [7.335, 2.253, 23.08], [9.995, 11.007, 21.977], [3.377, 3.999, 23.46], [8.339, 9.178, 19.318], [8.28, 2.266, 19.394], [5.857, 5.755, 21.69], [6.188, 4.007, 23.505], [0.935, 7.501, 23.505], [4.468, 7.506, 19.793], [8.628, 4.005, 23.445], [0.588, 7.621, 17.896], [3.329, 5.75, 21.503], [5.703, 11.005, 18.029], [0.611, 2.255, 21.695], [6.189, 7.506, 23.503], [7.135, 7.427, 19.613], [5.578, 4.11, 18.239], [4.645, 2.254, 17.957], [6.913, 1.005, 11.729], [4.203, 5.626, 17.842], [0.878, 9.667, 14.114], [2.7, 10.836, 15.656], [9.806, 10.429, 9.193], [9.599, 4.172, 16.522], [0.131, 1.057, 11.82], [1.485, 5.572, 17.748], [4.626, 8.896, 14.139], [7.911, 6.614, 12.4], [5.503, 10.426, 15.964], [9.34, 6.461, 17.587], [2.761, 5.326, 14.528], [3.272, 9.158, 15.873], [7.091, 7.464, 15.342], [6.848, 5.802, 17.614], [6.9, 9.113, 17.825], [2.919, 6.003, 16.261], [9.941, 0.182, 13.695], [6.532, 9.269, 14.593], [5.917, 8.856, 10.354], [8.551, 2.467, 15.874]]}, "run_times": ["melt and quench of 2 cells with the learned potential PET-MAD, 64 runs (168 atoms): 2,465 to 4,937 s each on 4 vCPUs (AMD EPYC, Intel Xeon).", "r²SCAN relaxation, 128 runs (168 atoms): 427 to 2,432 s each on 16 vCPUs (AMD EPYC, Intel Xeon).", "HSE06 single point, 4 runs (168 atoms): 837 to 1,033 s each on 16 vCPUs (AMD EPYC)."]}